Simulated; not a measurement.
{"property": "how strain changes a hop's barrier", "host": "bixbyite In2O3", "formula": "In2O3", "defect": "an interstitial Fe", "symbol": "Fe_i", "method": "Plane-wave PAW DFT, in a supercell of 160 sites with one k-point away from Γ, Gaussian smearing of 0.01 eV and no symmetry, at 0 K and without vibrations, dispersion or spin–orbit coupling. The starts are the lowest form and the highest saddle of the lowest path for long-range travel that a search with elastic bands had found in r²SCAN, without strain and with an older build. r²SCAN relaxed the atoms to 0.005 eV/Å without strain, and to 0.01 at each strain of the series. The saddle, to twice those forces, came from a minimum-mode search that tested its curvature and order once but not its ends, and was mostly followed by relaxations across that mode and our own Newton steps along it. HSE06, PBEsol and DD-r²SCAN each moved the atoms again, without strain. Each method has its own lattice and elastic constants, and its cutoff's middle is 570 eV in r²SCAN, 510 eV in HSE06, 510 eV in PBEsol and 570 eV in DD-r²SCAN. DD-r²SCAN is a dielectric-dependent global hybrid on r²SCAN, whose 23.2% of exact exchange is the inverse of r²SCAN's optical permittivity. Each relaxed cell was searched for lower electronic states, with an open shell's net spin held. A strained one starts from the unstrained structure and magnetic order, so another form may come lower under strain. Dipoles come from the stress less the perfect supercell's, averaged over the defect's own symmetry. Charged formation energies have Kumagai and Oba's correction, with r²SCAN's static permittivity and its slope in the strain. Their dipoles take the band edge's own slope, in place of the program's estimated offset. A barrier is a plain difference of energies.", "known_error": "This kind missed its check against measurements. The main methods missed five measured migration volumes, all small, by 93% of their mean size on average. Only one was in a host with a gap, germanium, where r²SCAN has the right sign but over twice the size. No saddle's anisotropy was checked. A migration volume can depend on the supercell's size, mostly in oxides and Ge. In r²SCAN a larger supercell changed 13 of 77 migration volumes by over 10% and 0.5 Å³, with a median of 19% among those. Ten of them were among the 32 in oxides, and two among the five in Ge.", "definitions": "Strain and stress are positive in tension. The conventional cell's a lies along x and its b in the plane of x and y, and tensors are listed as xx, yy, zz, yz, xz and xy. The elastic dipole is minus the formation energy's slope in the strain, with the atoms' chemical potentials fixed. The relaxation volume is that energy's slope in the pressure, where 1 Å³ is 6.24 meV/GPa. It's the crystal's change of volume at a fixed number of sites. An atom's listed neighbours are only its nearest, and may leave out bonds that are over about a tenth longer. A charged defect's values depend on where its electrons go, and have the Fermi level tied to the valence band's top unless they name the conduction band. Where a strain splits either edge, dipoles and slopes take its mean. The barrier is the saddle's energy over the lowest form's, which needn't lie beside it, and leaves out the defect's formation. The migration dipole is the saddle's less the mean over the lowest form's orientations, and a positive migration volume means that pressure raises the barrier. Under biaxial strain the crystal is a film on the named plane with a free face, and under uniaxial stress a bar along the named direction with free sides, both by linear elasticity. Slopes are for the printed orientation under each equivalent plane or direction. The series takes at each sign the one that lowers the energy most, as if the defect could turn, and does so for the form and the saddle separately, so it gives the easiest copy of this hop, which needn't be enough for long-range travel. The barrier's slopes hold only while a strain splits the lowest form's orientations by less than kT.", "notes": ["Another saddle on the path lay within 0.15 eV of this one, and could become the highest under strain.", "This charge needn't be the stable one at a given Fermi level.", "All the methods share a supercell and k-point that needn't have the host's symmetry. Where an unpaired electron has nearly equal orbitals to choose from, that can pick one or turn the dipole.", "HSE06 has no value for the lowest form, since an atom moved 0.45 Å from r²SCAN's structure.", "DD-r²SCAN has no value for the lowest form, since an atom moved 0.50 Å from r²SCAN's structure.", "At a biaxial strain of +2% in r²SCAN, the lowest form may have changed its form, as an atom moved 0.41 Å and its energy is 26 meV lower than the stresses account for."], "host_crystal": {"space_group": "Ia-3", "a_b_c_Å": {"r²SCAN": [10.157, 10.157, 10.157], "HSE06": [10.139, 10.139, 10.139], "PBEsol": [10.161, 10.161, 10.161], "DD-r²SCAN": [10.079, 10.079, 10.079]}, "volume_per_atom_Å3": {"r²SCAN": 13.1, "HSE06": 13.03, "PBEsol": 13.11, "DD-r²SCAN": 12.8}, "bulk_modulus_GPa": {"r²SCAN": 169, "HSE06": 171, "PBEsol": 159, "DD-r²SCAN": 186}, "elastic_constants_in_r²SCAN_GPa": {"C11": 254, "C12": 127, "C44": 65}, "band_gap_eV": {"r²SCAN": 1.67, "HSE06": 2.64, "PBEsol": 1.04, "DD-r²SCAN": 3.67}, "gap_under_pressure_meV_per_GPa": {"r²SCAN": 33.7, "HSE06": 37.1, "PBEsol": 33.1, "DD-r²SCAN": 35.6}}, "lowest_form": {"charge": 2, "net_spin_μB": 4, "structure_in_r²SCAN": {"point_group_within_0.04_Å": "3", "in_words": "One Fe lies between the sites, with 3 O at 1.91 Å and 1 In at 2.52 Å. One In lies between the sites, with 3 O at 2.04 Å and 1 Fe at 2.52 Å. A site of In, which in the perfect crystal has 6 neighbours at a mean 2.18 Å, is empty, with 3 O at 2.14 Å and 3 O at 2.32 to 2.33 Å from its middle. The largest moments, in μB, are 3.49 on Fe, 0.14 on O, 0.14 on O and 0.14 on O.", "nearest_atoms_Å": ["In -0.68 -0.68 0.68", "Fe 0.78 0.78 -0.78", "O -1.00 1.24 -1.30", "O 1.24 1.30 1.00", "O 1.30 -1.00 -1.24", "O -1.53 -1.63 -0.91", "O 0.91 -1.53 1.63", "O -1.63 0.91 1.53"]}, "Bader_charges_and_volumes_in_r²SCAN": "Fe +1.30 e and 10.1 Å³; In +1.75 e and 13.3 Å³; the perfect host's In +1.96 e and 12.3 Å³; the perfect host's O -1.30 e and 13.6 Å³", "elastic_dipole_eV": {"r²SCAN": [12.3, 12.3, 12.3, -2.1, -2.1, 2.1], "PBEsol": [12.0, 12.0, 12.0, -2.2, -2.2, 2.2]}, "relaxation_volume_Å3": {"r²SCAN": 11.7, "PBEsol": 12.1}, "relaxation_volume_with_the_Fermi_level_at_the_conduction_band_Å3": {"r²SCAN": 22.5, "PBEsol": 22.7}}, "saddle": {"charge": 2, "net_spin_μB": 4, "structure_in_r²SCAN": {"point_group_within_0.04_Å": "1", "in_words": "One Fe lies between the sites, with 3 O at 1.88 to 1.91 Å and 3 In at 2.59 to 2.67 Å. The host's other largest moves are In by 0.36 Å and In by 0.31 Å. The largest moments, in μB, are 3.38 on Fe, 0.18 on O, 0.14 on O and 0.13 on O.", "nearest_atoms_Å": ["Fe 0.00 0.00 0.00", "O -1.01 -1.19 -1.05", "O 1.39 -0.61 1.16", "O -0.83 1.28 1.15", "In 0.26 0.30 -2.56", "In 0.60 -2.56 -0.30", "In -2.62 0.38 -0.32"]}, "Bader_charges_and_volumes_in_r²SCAN": "Fe +1.24 e and 9.6 Å³", "elastic_dipole_eV": {"r²SCAN": [16.7, 17.0, 15.4, 1.3, 0.4, -2.0], "HSE06": [16.5, 16.8, 16.1, 1.9, 0.7, -2.0], "PBEsol": [16.9, 17.1, 15.6, 1.1, 0.5, -2.0], "DD-r²SCAN": [17.2, 17.5, 17.1, 2.0, 0.7, -2.1]}, "relaxation_volume_Å3": {"r²SCAN": 15.5, "HSE06": 15.5, "PBEsol": 16.6, "DD-r²SCAN": 14.9}, "relaxation_volume_with_the_Fermi_level_at_the_conduction_band_Å3": {"r²SCAN": 26.3, "HSE06": 27.3, "PBEsol": 27.2, "DD-r²SCAN": 26.3}}, "hop": {"largest_moves_between_its_ends": "Fe by (0.4, 0.5, -0.5) Å", "barrier_eV": {"r²SCAN": 0.65, "PBEsol": 0.57}, "migration_dipole_eV": {"r²SCAN": [4.5, 4.7, 3.1, 1.3, 0.4, -2.0], "PBEsol": [4.9, 5.1, 3.6, 1.1, 0.5, -2.0]}, "migration_volume_Å3": {"r²SCAN": 3.9, "PBEsol": 4.6}, "slopes_of_the_barrier": {"meV_per_%_of_biaxial_strain": {"(0 0 1)": {"r²SCAN": -61, "PBEsol": -64}, "(0 1 0)": {"r²SCAN": -28, "PBEsol": -35}, "(1 0 0)": {"r²SCAN": -33, "PBEsol": -38}}, "meV_per_%_of_strain_under_uniaxial_stress": {"[1 1 0], [0 1 -1]": {"r²SCAN": 6, "PBEsol": 4}, "[1 -1 0]": {"r²SCAN": -47, "PBEsol": -48}, "[1 0 -1]": {"r²SCAN": -5, "PBEsol": -6}, "[1 0 1]": {"r²SCAN": -15, "PBEsol": -18}, "[0 1 1]": {"r²SCAN": -29, "PBEsol": -27}}}, "classical_rates_with_an_assumed_prefactor_of_1e13_per_s": {"at_400_°C": {"log10_of_hops_per_s": {"r²SCAN": 8.1, "PBEsol": 8.7}, "factor_at_1_GPa_of_pressure": {"r²SCAN": 0.66, "PBEsol": 0.61}, "range_of_the_methods_in_decades": 0.6}}}, "agreement_of_the_methods": "Each of the defect's volumes and slopes has 2 to 4 methods. Of the 11 that aren't close to zero, they agree on every sign, and their range is a median 5% of the largest size.", "series_in_r²SCAN": {"hydrostatic_pressure": {"volume_change_%": [-1.5, 0.0, 1.5], "pressure_GPa": [2.63, 0.0, -2.44], "lowest_form": {"mean_distance_from_Fe_to_its_3_nearest_O_Å": [1.927, 1.909, 1.906]}, "saddle": {"mean_distance_from_Fe_to_its_3_nearest_O_Å": [1.891, 1.897, 1.902]}, "barrier_eV": [0.72, 0.654, 0.596]}, "biaxial_strain_on_(0 0 1)_unless_another_is_named": {"strain_%": [-2.0, -1.0, 0.0, 1.0, 2.0], "stress_GPa": [-5.35, -2.6, 0.0, 2.47, 4.81], "volume_change_per_unit_strain": 1.0, "lowest_form": {"mean_distance_from_Fe_to_its_3_nearest_O_Å": [1.952, 1.925, 1.909, 1.908, 1.893]}, "saddle": {"plane": ["(0 1 0)", "(0 1 0)", null, "(0 0 1)", "(0 0 1)"], "mean_distance_from_Fe_to_its_3_nearest_O_Å": [1.886, 1.891, 1.897, 1.894, 1.892]}, "barrier_eV": [0.773, 0.698, 0.654, 0.608, 0.636]}, "uniaxial_stress_along_[1 1 0]_unless_another_is_named": {"strain_%": [-1.0, 0.0, 1.0], "stress_GPa": [-1.76, 0.0, 1.7], "volume_change_per_unit_strain": 0.34, "lowest_form": {"direction": ["[1 -1 0]", null, "[1 1 0]"], "mean_distance_from_Fe_to_its_3_nearest_O_Å": [1.908, 1.909, 1.903]}, "saddle": {"direction": ["[1 1 0]", null, "[1 -1 0]"], "mean_distance_from_Fe_to_its_3_nearest_O_Å": [1.897, 1.897, 1.897]}, "barrier_eV": [0.68, 0.654, 0.634]}}, "run_times": ["r²SCAN relaxation and search for lower states of the perfect supercell, in the DFT code (160 atoms): 91 s on 16 vCPUs (AMD EPYC).", "r²SCAN relaxation and search for lower states, in the DFT code, 2 runs (161 atoms): 290 to 557 s each on 16 vCPUs (Intel Xeon, Intel Xeon 6975P-C).", "r²SCAN relaxations and searches for lower states under strain of the perfect supercell, in the DFT code, 5 runs (160 atoms): 141 to 301 s each on 16 vCPUs (AMD EPYC).", "r²SCAN relaxations and searches for lower states under strain, in the DFT code (161 atoms): 2,545 s on 16 vCPUs (Intel Xeon).", "r²SCAN saddle search and search for lower states, in the DFT code (161 atoms): 2,412 s on 16 vCPUs (Intel Xeon 6975P-C).", "r²SCAN saddle searches and searches for lower states under strain, in the DFT code (161 atoms): 2,683 s on 16 vCPUs (Intel Xeon).", "HSE06 relaxation and search for lower states of the perfect supercell, in the DFT code (160 atoms): 33 s on one H200.", "HSE06 relaxation and search for lower states, in the DFT code (161 atoms): 1,782 s on 16 vCPUs (AMD EPYC).", "HSE06 saddle search and search for lower states, in the DFT code (161 atoms): 11,966 s on 16 vCPUs (AMD EPYC).", "PBEsol relaxation and search for lower states of the perfect supercell, in the DFT code (160 atoms): 94 s on 8 vCPUs (AMD EPYC).", "PBEsol relaxation and search for lower states, in the DFT code (161 atoms): 600 s on 8 vCPUs (Intel Xeon).", "PBEsol saddle search and search for lower states, in the DFT code (161 atoms): 658 s on 8 vCPUs (Intel Xeon).", "DD-r²SCAN relaxation and search for lower states of the perfect supercell, in the DFT code (160 atoms): 50 s on one H100.", "DD-r²SCAN relaxation and search for lower states, in the DFT code (161 atoms): 2,012 s on 16 vCPUs (AMD EPYC).", "DD-r²SCAN saddle search and search for lower states, in the DFT code (161 atoms): 23,591 s on 16 vCPUs (Intel Xeon)."]}